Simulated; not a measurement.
{"formula": "TiSnO4", "space_group": "I4_1md", "property": "point defect", "of": {"defect": "interstitial Sn"}, "method": {"name": "HSE06 supercell at one k-point, with the atoms held where r²SCAN left them after a search in PBEsol, and corrected for its size", "program": "VASP 6.6.1, with our DFT code for the band gap and the permittivities, and pydefect 0.10.1 for the correction", "known_error": "This sort of defect wasn't checked systematically, but donors' levels deeper than 0.1 eV were 0.3 eV from measured ones on average, and anion vacancies' 0.5 eV."}, "notes": ["Charges from +4 to 0 were calculated, in a supercell of 96 atoms whose images lie 11.2 Å apart. There, at one mean-value k-point, away from Γ, VASP relaxed 18 defect structures with PBEsol, and then, with r²SCAN, the best at each charge that the defect held. A relaxation stops, often at its first step in the second functional, once it is predicted to gain under 4 meV more in the first or 8 meV in the second, and that gain is counted. One that runs out of steps may have up to 50 meV left. The size correction (after Kumagai and Oba) uses a static permittivity of 26 to 137 by axis.", "VASP then ran HSE06 on three of the defect's structures and on the perfect cell, with the atoms held. Those are the states that were stable in r²SCAN or might become so, and the hybrid hasn't tested any other charge. The valence-band top is the perfect cell's highest level, moved by r²SCAN's step from its k-point to the true top, and the gap of 3.4 eV is HSE06's by our DFT code. These values leave out spin–orbit coupling, which hardly changes the ground state's gap.", "Each charge's spin was chosen at a k-point that splits degenerate levels, and in PBEsol unless another came close there, so a higher one may be the true one. Only its likeliest places were calculated, so a lower one may have been missed. Only the nearest neighbours are listed, so longer bonds may be left out.", "In such a compound of Ti, HSE06's gap may be too wide as well as too narrow, and the levels' depths err with it.", "The remaining notes are on the crystal's structure and ground state.", "The gap in r²SCAN is typically 20 to 30% too narrow, by our tests."], "caution": "Some of these results are doubtful; see the notes after them.", "structure": {"cell": {"a": 6.618, "c": 6.177}, "sites": [["Ti", "4a", 0, 0, 0], ["Sn", "4a", 0, 0, 0.4978], ["O", "8b", 0, 0.1932, 0.7589], ["O", "8b", 0, 0.1965, 0.2363]], "relaxed_in": "r²SCAN", "starting_structure": "a calculated one from the Alexandria database"}, "values": {"host_band_gap_eV": 3.44, "stable_charges": null, "transition_levels": [{"charges": "+4/+3", "above_valence_band_eV": 3.22, "below_conduction_band_eV": 0.22}, {"charges": "+3/+2", "above_valence_band_eV": null, "below_conduction_band_eV": null}, {"charges": "+2/+1", "above_valence_band_eV": null, "below_conduction_band_eV": null}, {"charges": "+1/0", "above_valence_band_eV": null, "below_conduction_band_eV": null}]}, "ground_state": {"method": "r²SCAN", "program": "our DFT code", "energy_above_hull_meV_per_atom": 49, "magnetic_order": "none"}, "notes_on_the_results": {"notes": ["As the Fermi level rises through the gap, the defect's charge seems to go from +4 to +3, then +2, then +1, then 0. (+4/+3) lies 3.22 eV above the valence-band top and 0.22 eV below the conduction-band bottom. (+3/+2) isn't settled: at a charge of +2, a further electron may well be held like the one before it, but this method can't show by how much. (+2/+1) isn't settled: at a charge of +2, a further electron may well be held like the one before it, but this method can't show by how much. (+1/0) isn't settled: at a charge of +1, a further electron may well be held like the one before it, but this method can't show by how much. It isn't known whether the defect can turn negative.", "Counting from the valence-band top, the study from r²SCAN's energies, in the same gap, has (+4/+3) at 3.18 eV; (+3/+2) not settled; (+2/+1) not settled; (+1/0) not settled. That study's energy at a charge of +3 isn't plain r²SCAN's, whose self-interaction tends to spread a carrier. The trapped electron's energy is taken from its orbital, as calculated in the same structure without that carrier. Not all of that study's levels are settled.", "At a charge of +3, with one unpaired electron and 84% of the atoms' spin on one Ti, it has 6 O at 1.95 to 2.11 Å. At a charge of +4, it has 6 O at 1.95 to 2.10 Å.", "These further numbers aren't settled. By HSE06's own states, at +4, +3 and +2, (+3/+2) lies 0.20 eV inside the conduction band.", "The remaining notes are on the crystal's structure and ground state.", "Another structure of this formula, one from the Materials Project in space group Cmmm, lies 24 meV per atom below the crystal."]}, "run_times": {"this_property": ["Our DFT code, r²SCAN single point (12 atoms, 4×4×4 k-mesh): 8 s on 4 vCPUs (AMD EPYC).", "Our DFT code, HSE06 single point (12 atoms, 4×4×4 k-mesh): 14 s on 16 vCPUs (AMD EPYC).", "Our DFT code, r²SCAN single point with band energies (12 atoms, 5×5×5 k-mesh, bands at 4 k-points): 9 s on 4 vCPUs (AMD EPYC).", "Our DFT code, r²SCAN DFPT Γ-point phonons, permittivity and Born charges with their ground state (12 atoms, 5×5×5 k-mesh, further k-points of its own for the field's response): 26 s on 16 vCPUs (AMD EPYC).", "Our DFT code, r²SCAN DFPT Γ-point phonons with their ground state (12 atoms, 8×8×8 k-mesh): 53 s on 16 vCPUs (AMD EPYC).", "pydefect, finite-size charge corrections, 26 runs: 2 to 3 s each on 4 vCPUs, summing to 58 s.", "Its runs, timed or not, include those on the perfect crystal, and the semilocal search for the defect's structures."]}}